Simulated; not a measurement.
{"formula": "MgFeTeO6", "space_group": "P312", "property": "a calculation that gave no result", "of": {"calculation": "the phonons' Boltzmann equation", "settings": {"functional": "r2SCAN+U", "temperature": 300, "grain": 100}}, "method": {"name": "the phonons' Boltzmann equation, for the crystal as relaxed in r²SCAN+U (U = 2.5 eV on Fe)", "program": "dft"}, "notes": ["The remaining notes are on the crystal's structure and ground state.", "In our tests on oxides, the gap in r²SCAN with a U missed measured ones by 0.5 eV on average, and was about as often too wide as too narrow.", "r²SCAN+U can choose the wrong magnetic order, or give one to a crystal that really has none."], "caution": "Some of these results are doubtful; see the notes after them.", "structure": {"cell": {"a": 5.022, "c": 4.543}, "sites": [["Mg", "1a", 0, 0, 0], ["Fe", "1d", "1/3", "2/3", 0.5], ["Te", "1f", "2/3", "1/3", 0.5], ["O", "6l", -0.0023, 0.3539, 0.7313]], "relaxed_in": "r²SCAN+U (U = 2.5 eV on Fe)", "starting_structure": "a guess, made by putting other elements into a structure that a learned potential had relaxed, and scaling its cell"}, "ground_state": {"method": "r²SCAN+U", "program": "dft", "energy_above_hull_meV_per_atom": 101, "magnetic_order": "antiferromagnetic"}, "notes_on_the_results": {"notes": ["The conductivity isn't settled, since the fitted force constants miss the cubic forces by 30.9%, where the limit is 25%. That is a failure of the fit, which in a magnet or a metal can come of the electrons changing their state as the atoms move.", "The remaining notes are on the crystal's structure and ground state.", "In its magnetic order, a distortion strains the crystal by up to 2.6% and shifts atoms by up to 0.07 Å, which is averaged out in the structure that is given."]}, "run_times": {"this_calculation": ["Drawing of randomly displaced supercells: 3 s on 4 vCPUs (AMD EPYC).", "r²SCAN+U single point, 82 runs (spin-polarised): from 19 s (72 atoms, 2×2×2 k-mesh) to 7.1 min (90 atoms, 3×3×3 k-mesh) on 16 vCPUs, summing to 1.8 h.", "PBEsol+U single point, 4 runs (18 atoms, spin-polarised): from 11 s (30 k-points, light settings) to 15 s (45 k-points) on 4 vCPUs (Intel Xeon), summing to 52 s.", "PBEsol+U single point, 2 runs (18 atoms, spin-polarised): 12 s (240 k-points) and 25 s (180 k-points) on 16 vCPUs.", "PBEsol+U search for the lowest filling of the orbitals, 2 runs (18 atoms, 18 k-points, spin-polarised, light settings): 16 to 27 s each on 4 vCPUs (Intel Xeon).", "PBEsol+U relaxation (18 atoms, 96 k-points, spin-polarised, 8 steps): 26 s on 16 vCPUs (Intel Xeon).", "PBEsol+U single point with band energies, 3 runs (18 atoms, 180 k-points, spin-polarised): from 12 s (bands at 22 k-points) to 35 s (bands at 199 k-points) on 16 vCPUs, summing to 63 s.", "PBEsol+U DFPT permittivity and Born charges with their ground state (18 atoms, 180 k-points, further k-points of its own for the field's response, spin-polarised): 53 s on 16 vCPUs (Intel Xeon).", "phono3py, harmonic phonons, after a fit of force constants to given forces (9 atoms, 1,331 q-points): 2.0 min on 16 vCPUs (AMD EPYC).", "Together these used 30 vCPU-hours."]}}